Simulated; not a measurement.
{"material": "amorphous SiO₂/largely crystalline HfO₂ with an oxide layer of 75% Ba and 25% Ge", "family": "dipole layers between amorphous silica and largely crystalline hafnia", "design": {"dopant": "Ba", "codopant": "Ge", "share": 25}, "added_cations_1e14_per_cm2": {"Ba": 5.44, "Ge": 1.81}, "method": "Learned potentials made this structure. NEP89 quenched the two films, and PET-MAD relaxed them, and then, with every mass set to 25 u, melted the middle of the stack at 5000 K, held it at 3200 K for 4.5 ps, cooled it to 1400 K in 9 ps and then to 100 K, and relaxed it. r²SCAN at 500 eV (PAW, Γ point, dipole correction) then relaxed it for up to 12 steps, towards 0.12 eV/Å. Atoms tagged 0 stayed where the potentials put them, and those tagged 2 moved as one body. The undoped stacks' and crystalline oxides' values were calculated beforehand in the DFT code, with the same PAW files. A threshold shift is the vacuum step of a blank, which is the same stack with a layer of HfO₂, less this stack's.", "check_against_measurements": "This method missed its check: for six elements, differences between mean shifts were 0.32 V off, where 0.25 was allowed and predicting no change gives 0.44. That supports a large change's direction, and not its size. The other quantities are unchecked. No measured shift was compared for Ba. No measured shift was compared for Ge.", "limits": "There is no silicon channel, gate metal or fixed charge, and the layer was put at the interface by hand. The potentials have no explicit long-range electrostatics. PET-MAD's energies favour large dipoles more than r²SCAN's do, so it probably exaggerates differences between layers. The slab's free faces can set its gap. The melt's height is fixed by an assumed volume for each oxide, which the added thickness mostly repeats.", "note": "This is one small glass. Its step scatters from glass to glass by 0.6 to 1.2 V, depending on the layer, so only the mean of many is a prediction. A state's shares are as the DFT code divides it among the atoms, and another division would give other shares.", "zero_of_the_shifts": "The blank only adds HfO₂ to HfO₂, which should shift nothing, yet its vacuum step lies 0.26 ± 0.05 V from that of the stack with no layer, for an unknown cause. So the zero of these shifts is unsure by about that much, and those from the blank were mostly more negative than the measured ones.", "threshold_shift_of_all_cells_V": {"mean": -1.152, "standard_error": 0.093, "cells": 126, "mean_from_the_stack_with_no_layer": -0.889}, "r2SCAN": {"vacuum_step_hafnia_less_silica_eV": -0.925, "slab_gap_eV": 4.131, "highest_filled_state_shares": {"O": 0.94, "Si": 0.0, "Hf": 0.03, "Ge": 0.0, "Ba": 0.02}, "lowest_empty_state_shares": {"O": 0.63, "Si": 0.04, "Hf": 0.05, "Ge": 0.08, "Ba": 0.2}, "threshold_shift_V": -0.735, "largest_force_left_eV_per_angstrom": 0.087, "dopants": {"Ba": {"effective_coordination_number": 5.09, "oxygen_bond_angstrom": 2.663, "share_of_its_oxygens_on_Si": 0.42, "share_of_its_oxygens_on_Hf": 0.5}, "Ge": {"effective_coordination_number": 3.96, "oxygen_bond_angstrom": 1.749, "share_of_its_oxygens_on_Si": 0.29, "share_of_its_oxygens_on_Hf": 0.43}}, "Si_O_Si_bridges": 45, "oxygens_on_one_Si": 6, "O_O_bonds": 0}, "structure_from_the_learned_potentials": {"cell_angstrom": [10.5, 10.5, 30.0], "elements": "O O O O O O Si O O O O Si O Si O O O O O O Si Si O O O Si O O Si Si O O Si O O O Si Si O O O Si O Si O Si O O O O O Si Si Si O O Si Si O Si O Si O Si O O O Si O O O Si O Hf Hf O O Hf O Hf Hf O O Hf O O Hf O O O O O Hf Hf Hf O O O O O O Hf O Hf O O O Hf O Hf O Hf Hf Hf O O Hf O O O O O O Hf O O O O O O O O Hf O O O Hf Hf O O Hf Hf O O O O Ge O Ge Ba O Ba O Ba Ba O O Ba O O O Ba", "tags": "011100101001001010101011100101000010110010110100011001110010010011011101122211221122222221111111222122221222111221111121211112221121122121222111111111111111111111", "positions_angstrom": [[5.513, 0.102, 5.723], [9.624, 0.529, 9.929], [0.014, 6.256, 12.394], [6.474, 6.962, 10.345], [1.048, 9.253, 6.486], [4.401, 6.578, 8.611], [4.321, 3.658, 9.817], [0.268, 1.223, 5.681], [4.857, 3.772, 13.02], [9.171, 1.807, 7.668], [7.974, 6.078, 5.553], [5.763, 2.641, 12.139], [6.774, 4.021, 6.532], [9.333, 6.546, 8.295], [8.116, 10.474, 12.122], [2.059, 8.61, 8.8], [9.83, 8.681, 11.294], [5.366, 3.629, 8.613], [9.652, 6.545, 9.91], [2.837, 3.448, 9.173], [5.274, 7.587, 9.552], [8.251, 4.642, 6.332], [4.225, 4.966, 10.805], [7.458, 7.421, 13.546], [5.169, 6.399, 12.764], [6.03, 10.327, 8.737], [4.247, 4.987, 6.569], [6.328, 0.107, 10.296], [10.263, 1.562, 8.82], [2.565, 8.632, 10.33], [8.074, 7.434, 7.74], [4.642, 2.486, 6.314], [9.298, 1.867, 6.048], [9.106, 3.44, 5.61], [0.125, 0.481, 12.347], [2.879, 0.58, 6.222], [6.485, 10.41, 11.892], [1.135, 4.995, 12.594], [4.71, 0.629, 8.196], [7.489, 8.835, 5.627], [2.409, 0.809, 13.627], [4.408, 0.924, 6.606], [1.649, 7.418, 10.926], [1.791, 0.68, 12.189], [7.22, 0.104, 7.683], [4.186, 5.169, 12.411], [5.75, 8.758, 8.5], [9.016, 5.047, 7.721], [2.831, 7.26, 6.666], [1.965, 2.026, 11.265], [2.227, 9.965, 11.174], [1.318, 0.357, 6.602], [1.547, 7.996, 7.392], [1.609, 3.203, 10.234], [2.698, 5.402, 13.046], [1.309, 4.547, 11.053], [7.268, 7.373, 6.307], [4.265, 6.544, 6.989], [5.818, 9.071, 12.479], [5.257, 3.793, 7.001], [1.049, 0.831, 8.139], [5.853, 7.746, 13.375], [5.643, 7.14, 6.347], [7.098, 10.354, 6.071], [4.854, 2.493, 10.796], [4.114, 8.289, 10.501], [0.276, 7.023, 7.675], [9.55, 10.276, 11.356], [9.9, 7.42, 15.463], [0.211, 2.943, 9.477], [8.124, 0.929, 5.41], [0.072, 7.262, 11.092], [6.031, 2.85, 17.568], [0.452, 1.886, 24.16], [0.453, 7.141, 24.158], [5.705, 3.039, 24.581], [7.305, 7.232, 16.356], [7.124, 4.161, 16.338], [9.206, 8.29, 24.583], [9.203, 9.726, 23.054], [9.212, 3.736, 19.091], [7.789, 2.468, 19.734], [2.197, 8.288, 24.584], [7.452, 7.142, 24.163], [7.452, 0.636, 22.573], [3.952, 0.636, 22.571], [2.203, 4.475, 23.061], [5.703, 8.29, 24.591], [9.203, 5.848, 24.532], [5.784, 4.771, 21.007], [4.081, 9.941, 18.829], [2.185, 9.959, 20.994], [3.885, 0.488, 20.46], [0.645, 0.503, 20.113], [7.348, 0.665, 20.41], [9.42, 7.249, 20.406], [7.456, 3.363, 22.767], [3.952, 5.888, 22.576], [0.456, 5.879, 22.579], [9.2, 10.39, 20.658], [0.454, 3.353, 22.769], [3.952, 7.138, 24.163], [5.7, 0.598, 24.528], [2.201, 9.723, 23.053], [2.118, 3.354, 17.082], [0.452, 8.603, 22.76], [2.205, 5.846, 24.533], [5.704, 4.479, 23.057], [7.359, 4.96, 18.836], [5.856, 3.509, 19.451], [6.889, 10.453, 18.521], [5.702, 9.727, 23.059], [9.206, 4.477, 23.06], [7.569, 6.342, 20.38], [7.424, 7.801, 19.008], [9.174, 4.76, 20.885], [2.021, 3.511, 18.996], [5.767, 9.832, 20.914], [2.2, 3.035, 24.589], [0.162, 2.418, 19.464], [3.953, 3.361, 22.772], [5.438, 1.842, 20.422], [2.126, 4.619, 20.95], [3.837, 5.912, 20.499], [0.45, 5.004, 18.812], [9.201, 0.596, 24.527], [3.953, 8.61, 22.774], [0.452, 0.629, 22.575], [4.821, 0.448, 16.066], [2.538, 1.754, 19.786], [7.451, 5.889, 22.579], [6.81, 2.612, 15.231], [5.666, 8.68, 19.095], [9.203, 3.038, 24.586], [5.701, 5.848, 24.531], [5.42, 7.167, 20.385], [7.453, 1.892, 24.156], [0.541, 6.179, 20.505], [7.452, 8.61, 22.772], [2.201, 0.594, 24.525], [3.952, 1.888, 24.157], [6.547, 1.012, 16.664], [3.98, 4.4, 19.101], [0.785, 10.141, 18.426], [2.288, 7.06, 20.059], [8.133, 0.246, 15.863], [5.556, 6.976, 16.21], [8.266, 5.104, 14.823], [8.368, 6.858, 14.976], [8.979, 1.97, 14.048], [8.96, 3.646, 17.084], [7.833, 5.449, 11.641], [0.544, 3.979, 13.646], [3.67, 2.535, 15.13], [0.451, 5.02, 16.031], [5.773, 1.112, 12.733], [4.714, 7.707, 17.516], [9.138, 9.046, 17.581], [5.414, 5.272, 15.983], [5.088, 7.956, 14.796], [7.269, 3.093, 12.017], [2.838, 9.55, 16.731]]}, "structure_after_r2SCAN": {"cell_angstrom": [10.5, 10.5, 30.0], "elements": "O O O O O O Si O O O O Si O Si O O O O O O Si Si O O O Si O O Si Si O O Si O O O Si Si O O O Si O Si O Si O O O O O Si Si Si O O Si Si O Si O Si O Si O O O Si O O O Si O Hf Hf O O Hf O Hf Hf O O Hf O O Hf O O O O O Hf Hf Hf O O O O O O Hf O Hf O O O Hf O Hf O Hf Hf Hf O O Hf O O O O O O Hf O O O O O O O O Hf O O O Hf Hf O O Hf Hf O O O O Ge O Ge Ba O Ba O Ba Ba O O Ba O O O Ba", "tags": "011100101001001010101011100101000010110010110100011001110010010011011101122211221122222221111111222122221222111221111121211112221121122121222111111111111111111111", "positions_angstrom": [[5.513, 0.102, 5.723], [9.613, 0.537, 9.928], [-0.005, 6.27, 12.401], [6.46, 6.974, 10.346], [1.048, 9.253, 6.486], [4.401, 6.578, 8.611], [4.32, 3.674, 9.821], [0.268, 1.223, 5.681], [4.798, 3.811, 13.035], [9.171, 1.807, 7.668], [7.974, 6.078, 5.553], [5.74, 2.698, 12.177], [6.774, 4.021, 6.532], [9.333, 6.546, 8.295], [8.084, 10.477, 12.115], [2.059, 8.61, 8.8], [9.807, 8.689, 11.284], [5.366, 3.629, 8.613], [9.634, 6.543, 9.912], [2.837, 3.448, 9.173], [5.26, 7.594, 9.554], [8.251, 4.642, 6.332], [4.209, 4.989, 10.804], [7.354, 7.595, 13.576], [5.14, 6.443, 12.77], [6.03, 10.327, 8.737], [4.247, 4.987, 6.569], [6.319, 0.154, 10.28], [10.263, 1.562, 8.82], [2.541, 8.634, 10.339], [8.074, 7.434, 7.74], [4.642, 2.486, 6.314], [9.298, 1.867, 6.048], [9.106, 3.44, 5.61], [0.084, 0.493, 12.361], [2.879, 0.58, 6.222], [6.453, 10.453, 11.874], [1.113, 5.013, 12.622], [4.71, 0.629, 8.196], [7.489, 8.835, 5.627], [2.353, 0.831, 13.646], [4.408, 0.924, 6.606], [1.625, 7.418, 10.92], [1.748, 0.682, 12.206], [7.22, 0.104, 7.683], [4.161, 5.212, 12.408], [5.75, 8.758, 8.5], [9.016, 5.047, 7.721], [2.831, 7.26, 6.666], [1.954, 2.003, 11.254], [2.198, 9.952, 11.204], [1.318, 0.357, 6.602], [1.547, 7.996, 7.392], [1.609, 3.197, 10.241], [2.674, 5.454, 13.039], [1.29, 4.518, 11.094], [7.268, 7.373, 6.307], [4.265, 6.544, 6.989], [5.721, 9.133, 12.413], [5.257, 3.793, 7.001], [1.049, 0.831, 8.139], [5.743, 7.845, 13.361], [5.643, 7.14, 6.347], [7.098, 10.354, 6.071], [4.863, 2.53, 10.817], [4.091, 8.288, 10.494], [0.276, 7.023, 7.675], [9.525, 10.286, 11.358], [9.733, 7.633, 15.549], [0.218, 2.945, 9.467], [8.124, 0.929, 5.41], [0.049, 7.268, 11.091], [5.78, 3.05, 17.594], [0.147, 2.149, 24.205], [0.148, 7.404, 24.203], [5.4, 3.302, 24.626], [7.093, 7.52, 16.373], [6.901, 4.328, 16.363], [8.902, 8.554, 24.628], [8.899, 9.989, 23.099], [8.93, 3.968, 19.147], [7.501, 2.714, 19.802], [1.893, 8.552, 24.629], [7.147, 7.405, 24.208], [7.147, 0.9, 22.618], [3.647, 0.9, 22.616], [1.898, 4.738, 23.106], [5.398, 8.553, 24.636], [8.898, 6.111, 24.576], [5.498, 5.02, 21.033], [3.771, 10.181, 18.868], [1.888, 10.206, 21.043], [3.587, 0.726, 20.506], [0.35, 0.761, 20.188], [7.043, 0.917, 20.458], [9.116, 7.485, 20.41], [7.151, 3.626, 22.812], [3.648, 6.151, 22.621], [0.151, 6.142, 22.624], [8.897, 10.643, 20.709], [0.149, 3.617, 22.814], [3.647, 7.402, 24.208], [5.395, 0.862, 24.573], [1.897, 9.987, 23.098], [1.85, 3.511, 17.136], [0.148, 8.866, 22.805], [1.901, 6.109, 24.578], [5.399, 4.742, 23.102], [7.084, 5.186, 18.86], [5.564, 3.75, 19.475], [6.601, 10.678, 18.569], [5.397, 9.99, 23.104], [8.902, 4.74, 23.105], [7.25, 6.566, 20.41], [7.094, 8.003, 19.034], [8.883, 5.012, 20.926], [1.733, 3.738, 19.046], [5.465, 10.073, 20.952], [1.896, 3.299, 24.634], [-0.121, 2.67, 19.546], [3.648, 3.625, 22.817], [5.14, 2.088, 20.441], [1.821, 4.861, 20.992], [3.524, 6.148, 20.538], [0.155, 5.23, 18.83], [8.897, 0.859, 24.572], [3.649, 8.873, 22.819], [0.147, 0.893, 22.62], [4.561, 0.671, 16.092], [2.25, 2.004, 19.856], [7.147, 6.152, 22.624], [6.612, 2.778, 15.25], [5.358, 8.929, 19.125], [8.898, 3.301, 24.631], [5.396, 6.111, 24.576], [5.077, 7.419, 20.403], [7.148, 2.156, 24.201], [0.225, 6.406, 20.538], [7.147, 8.874, 22.817], [1.896, 0.857, 24.57], [3.647, 2.152, 24.202], [6.286, 1.204, 16.696], [3.686, 4.641, 19.14], [0.491, 10.415, 18.496], [1.972, 7.274, 20.055], [7.876, 0.392, 15.926], [5.356, 7.219, 16.219], [8.089, 5.329, 14.911], [8.201, 7.083, 15.055], [8.788, 1.956, 14.11], [8.706, 3.816, 17.138], [7.797, 5.553, 11.771], [0.54, 4.033, 13.722], [3.406, 2.736, 15.13], [0.198, 5.168, 16.069], [5.791, 1.162, 12.742], [4.472, 7.998, 17.47], [8.88, 9.233, 17.72], [5.226, 5.505, 16.053], [4.917, 8.092, 14.733], [7.24, 3.184, 12.089], [2.525, 9.827, 16.772]]}, "run_times": ["melt and quench of 2 cells with the learned potential PET-MAD, 64 runs (162 atoms): 2,371 to 5,927 s each on 4 vCPUs (AMD EPYC, Intel Xeon).", "r²SCAN relaxation, 126 runs (162 atoms): 121 to 983 s each on 16 vCPUs (AMD EPYC, Intel Xeon).", "HSE06 single point, 4 runs (162 atoms): 377 to 1,024 s each on 16 vCPUs (AMD EPYC, Intel Xeon).", "r²SCAN relaxation (162 atoms): 635 s on 16 vCPUs (AMD EPYC)."]}